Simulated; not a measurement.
{"formula": "BaPdAuGa2", "space_group": "P4/nmm", "property": "relaxed structure and formation energy", "method": {"name": "r²SCAN", "program": "dft", "known_error": "On alloys and other crystals with few anions or none in our tests, it missed measured formation enthalpies by 0.05 eV per atom and volumes by 1.5% on average. Its competing phases and elements may have used any of our builds. Put on one zero, their energies agreed within 0.13 meV per atom in nine of ten, but about one magnetic run in fifty ended in another state."}, "notes": ["A learned potential took the relaxation's first steps, and DFT finished it. No distortion of lower symmetry was looked for, except any that an order of spins or orbitals brings, so the crystal may be unstable against one.", "The values with spin–orbit coupling rest on a further run, with no atom moved. All the others leave it out.", "The hull is built from a list of measured and predicted phases of these elements, in the same method. Most of those were relaxed by a learned potential and then loosely by DFT, which in a few left the potential's cell as it was.", "In our tests the cohesive energies of 22 transition metals missed by 0.4 eV per atom on average, and a compound carries its elements' errors in proportion.", "The states at the Fermi level are averaged over about 0.1 eV.", "A label such as Ga1 counts that element's sites, in the structure's order.", "The formation energy is relative to bcc Ba, fcc Pd (ferromagnetic in r²SCAN, unlike the real metal; the moments lower that metal by about 10 meV per Pd atom), fcc Au and α-Ga.", "Our list of phases has no other structure of this formula, so none was compared."], "values": {"formation_energy_eV_per_atom": -0.643, "energy_above_hull_meV_per_atom": 62, "cohesive_energy_eV_per_atom": 3.69, "band_gap_eV": 0.0, "states_at_fermi_level_per_eV_per_atom": 0.57, "unenhanced_sommerfeld_coefficient_mJ_per_K2_per_mol_of_atoms": 1.35, "density_g_per_cm3": 8.74, "volume_Å3_per_atom": 22.05, "magnetic_order": "none", "formation_energy_with_spin_orbit_eV_per_atom": -0.646, "band_gap_with_spin_orbit_eV": 0.0, "states_at_fermi_level_with_spin_orbit_per_eV_per_atom": 0.57, "dimensions_of_bonding": 3, "is_polar": false, "nearest_neighbours_Å": {"Pd–Ga": 2.61, "Au–Ga": 2.67, "Ba–Ga": 3.45}, "neighbours": {"Ba": "8 Ga (4 at 3.45 and 4 at 3.50 Å), 4 Au at 3.49 Å and 4 Pd at 3.52 Å", "Pd": "5 Ga (4 at 2.61 and 1 at 2.63 Å) and 4 Ba at 3.52 Å", "Au": "4 Ga at 2.67 Å, 4 Au at 3.25 Å and 4 Ba at 3.49 Å [distorted cuboctahedron]", "Ga1": "4 Pd at 2.61 Å, 4 Ga at 3.25 Å and 4 Ba at 3.45 Å", "Ga2": "1 Pd at 2.63 Å, 4 Au at 2.67 Å and 4 Ba at 3.50 Å"}, "lowest_mixture_of_other_formulas": [{"formula": "BaAuGa", "space_group": "P2_13", "share_of_atoms": 0.6, "formation_energy_eV_per_atom": -0.738, "structure_is_from": "OQMD"}, {"formula": "PdGa", "space_group": "P2_13", "share_of_atoms": 0.4, "formation_energy_eV_per_atom": -0.656, "structure_is_from": "the Materials Project"}], "energy_above_that_mixture_meV_per_atom": 62}, "structure": {"origin_choice": 2, "cell": {"a": 4.603, "c": 10.409}, "sites": [["Ba", "2c", 0.25, 0.25, 0.2525], ["Pd", "2c", 0.25, 0.25, 0.6176], ["Au", "2a", 0.75, 0.25, 0], ["Ga", "2b", 0.75, 0.25, 0.5], ["Ga", "2c", 0.25, 0.25, 0.8703]], "relaxed_in": "r²SCAN", "before_relaxation": {"source": "a calculated one from the Open Quantum Materials Database", "space_group": "P4/nmm", "origin_choice": 2, "cell": {"a": 4.649, "c": 10.498}, "sites": [["Ba", "2c", 0.25, 0.25, 0.2526], ["Pd", "2c", 0.25, 0.25, 0.6188], ["Au", "2a", 0.75, 0.25, 0], ["Ga", "2b", 0.75, 0.25, 0.5], ["Ga", "2c", 0.25, 0.25, 0.8698]]}}, "notes_on_the_results": {"notes": ["No lower state came from starting with parallel spins."]}, "run_times": {"relaxation_and_ground_state": ["The learned potential PET-MAD, first guess at the structure, which DFT may not use (10 atoms): 9 s on 4 vCPUs (Intel Xeon).", "r²SCAN single point, 5 runs (10 atoms): from 13 s (144 k-points, light settings) to 44 s (384 k-points) on 4 vCPUs (Intel Xeon), summing to 2.4 min.", "r²SCAN relaxation (10 atoms, 192 k-points, 5 steps): 7 s on 16 vCPUs (AMD EPYC).", "r²SCAN single point with band energies (10 atoms, 196 k-points, bands at 121 k-points): 10 s on 16 vCPUs (AMD EPYC).", "r²SCAN single point with density of states (10 atoms, 147 k-points, 1,176-point k-mesh for the density of states): 10 s on 16 vCPUs (Intel Xeon).", "r²SCAN+SOC single point with density of states (10 atoms, 147 k-points, 1,176-point k-mesh for the density of states): 51 s on 16 vCPUs (Intel Xeon).", "Together these used 31 vCPU-minutes."]}}